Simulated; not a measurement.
{"formula": "Gd2YNi3Al3", "space_group": "Amm2", "property": "relaxed structure and formation energy", "method": {"name": "r²SCAN", "program": "dft", "known_error": "On alloys and other crystals with few anions or none in our tests, it missed measured formation enthalpies by 0.05 eV per atom and volumes by 1.5% on average. Its competing phases and elements may have used any of our builds. Put on one zero, their energies agreed within 0.13 meV per atom in nine of ten, but about one magnetic run in fifty ended in another state."}, "notes": ["A learned potential took the relaxation's first steps, and DFT finished it. No distortion of lower symmetry was looked for, except any that an order of spins or orbitals brings, so the crystal may be unstable against one.", "The hull is built from a list of measured and predicted phases of these elements, in the same method. Most of those were relaxed by a learned potential and then loosely by DFT, which in a few left the potential's cell as it was.", "In our tests the cohesive energies of 22 transition metals missed by 0.4 eV per atom on average, and a compound carries its elements' errors in proportion.", "The states at the Fermi level are averaged over about 0.1 eV.", "A label such as Ni1 counts that element's sites, in the structure's order.", "Our list of phases has no other structure of this formula, so none was compared.", "r²SCAN can choose the wrong magnetic order in a metal."], "values": {"formation_energy_eV_per_atom": -0.561, "energy_above_hull_meV_per_atom": 6, "cohesive_energy_eV_per_atom": 4.66, "band_gap_eV": 0.0, "states_at_fermi_level_per_eV_per_atom": 0.63, "unenhanced_sommerfeld_coefficient_mJ_per_K2_per_mol_of_atoms": 1.49, "density_g_per_cm3": 6.7, "volume_Å3_per_atom": 18.2, "magnetic_order": "antiferromagnetic", "kind_of_order_is_decided_in_this_method": true, "net_moment_μB_per_formula_unit": 0.0, "dimensions_of_bonding": 3, "is_polar": true, "nearest_neighbours_Å": {"Ni–Al": 2.55, "Gd–Ni": 2.87, "Y–Ni": 2.87}, "neighbours": {"Gd": "5 Ni (4 at 2.87 and 1 at 2.88 Å), 6 Al (2 at 3.14 and 4 at 3.20 Å), 2 Gd at 3.57 Å and 2 Y at 3.58 and 3.60 Å", "Y": "5 Ni (1 at 2.87 and 4 at 2.88 Å), 6 Al (2 at 3.13 and 4 at 3.18 Å) and 4 Gd (2 at 3.58 and 2 at 3.60 Å)", "Ni1": "6 Al at 2.55 Å, 1 Y at 2.87 Å and 2 Gd at 2.88 Å", "Ni2": "3 Al (1 at 2.70, 1 at 2.72 and 1 at 2.73 Å), 4 Gd at 2.87 Å and 2 Y at 2.88 Å", "Al1": "4 Ni (2 at 2.55 and 2 at 2.72 Å), 2 Al at 2.76 Å, 2 Y at 3.13 Å and 4 Gd at 3.20 Å", "Al2": "4 Ni (2 at 2.55, 1 at 2.70 and 1 at 2.73 Å), 2 Al at 2.75 and 2.76 Å, 4 Gd (2 at 3.14 and 2 at 3.20 Å) and 2 Y at 3.18 Å"}, "shortest_distances_of_other_pairs_Å": {"Ni–Ni": 3.96, "Y–Y": 3.98}, "lowest_mixture_of_other_formulas": [{"formula": "GdNiAl", "space_group": "Pnma", "share_of_atoms": 0.667, "formation_energy_eV_per_atom": -0.552, "structure_is_by_analogy": true}, {"formula": "YNiAl", "space_group": "Pnma", "share_of_atoms": 0.333, "formation_energy_eV_per_atom": -0.598, "structure_is_by_analogy": true}], "energy_above_that_mixture_meV_per_atom": 6}, "structure": {"cell": {"a": 3.983, "b": 11.979, "c": 6.864}, "sites": [["Gd", "4d", 0, 0.2085, 0], ["Y", "2a", 0, 0, 0.3745], ["Ni", "2a", 0, 0, 0.7925], ["Ni", "4e", 0.5, 0.1675, 0.2915], ["Al", "2b", 0.5, 0, 0.0235], ["Al", "4e", 0.5, 0.1148, 0.6741]], "relaxed_in": "r²SCAN", "before_relaxation": {"source": "a calculated one from the Open Quantum Materials Database", "space_group": "Amm2", "cell": {"a": 3.968, "b": 12.061, "c": 6.919}, "sites": [["Gd", "4d", 0, 0.2081, 0], ["Y", "2a", 0, 0, 0.3755], ["Ni", "2a", 0, 0, 0.7914], ["Ni", "4e", 0.5, 0.1666, 0.2915], ["Al", "2b", 0.5, 0, 0.0259], ["Al", "4e", 0.5, 0.1163, 0.6734]]}}, "notes_on_the_results": {"notes": ["The formation energy is relative to ferromagnetic hcp Gd, hcp Y (ferromagnetic in r²SCAN, unlike the real metal; the moments lower that metal by about 40 meV per Y atom), ferromagnetic fcc Ni and fcc Al."]}, "run_times": {"relaxation_and_ground_state": ["The learned potential PET-OMat, first guess at the structure, which DFT may not use (9 atoms): 8 s on 4 vCPUs (Intel Xeon).", "r²SCAN single point, 6 runs (9 atoms, spin-polarised): from 10 s (60 k-points) to 17 s (324 k-points, light settings) on 4 vCPUs (AMD EPYC), summing to 86 s.", "r²SCAN single point, 10 runs (spin-polarised): from 8 s (18 atoms, 90 k-points, light settings) to 30 s (9 atoms, 540 k-points) on 16 vCPUs, summing to 2.5 min.", "r²SCAN relaxation (9 atoms, 224 k-points, spin-polarised, 10 steps): 71 s on 16 vCPUs (Intel Xeon).", "r²SCAN single point with band energies (18 atoms, 300 k-points, bands at 141 k-points, spin-polarised): 51 s on 16 vCPUs (AMD EPYC).", "Together these used 78 vCPU-minutes."]}}